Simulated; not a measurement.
{"formula": "La3CuSnS7", "space_group": "P6_3", "property": "Bader charges", "method": {"name": "r²SCAN, with Bader's analysis of the density", "program": "our DFT code", "known_error": "In our tests on over 100 crystals, our DFT code's and VASP's mean charges of an element differed by 0.01 e in the median, and by about 0.3 e at most, in perchlorates, where our DFT code's match a calculation with all the electrons."}, "notes": ["Sites are numbered by element in the order of the structure's list, and are given only where an element's atoms differ by 0.05 e or more.", "A Bader charge is not an oxidation state: in a salt it's usually smaller, and in an alloy it also counts how the atoms share the space.", "Our own script averages the atoms' charges, and gives any maximum of the density on a bond between two like atoms of a non-metal or metalloid to those atoms.", "The values leave out spin–orbit coupling.", "The remaining notes are on the crystal's structure and ground state.", "r²SCAN puts Cu's and Ag's filled d levels too high, so such a compound's gap is typically 0.6 to 1.1 eV too narrow, and can close."], "values": {"mean_charges_e": {"La": 1.95, "Cu": 0.4, "Sn": 1.6, "S": -1.12}, "charges_of_unlike_sites_e": {"S1": -1.09, "S2": -1.07, "S3": -1.18}, "mean_basin_volumes_Å3": {"La": 20.9, "Cu": 13.7, "Sn": 16.8, "S": 27.2}}, "structure": {"cell": {"a": 10.334, "c": 6.137}, "sites": [["La", "6c", 0.1352, 0.3569, 0], ["Cu", "2a", 0, 0, 0.0492], ["Sn", "2b", "1/3", "2/3", 0.4246], ["S", "2b", "1/3", "2/3", 0.8091], ["S", "6c", 0.0917, 0.5743, 0.2602], ["S", "6c", 0.0962, 0.2489, 0.5345]], "relaxed_in": "r²SCAN", "starting_structure": "a calculated one from the Materials Project"}, "ground_state": {"method": "r²SCAN", "program": "our DFT code", "energy_above_hull_meV_per_atom": 0, "magnetic_order": "none"}, "run_times": {"this_property": ["Our DFT code, r²SCAN single point with Bader charges (24 atoms, 96 k-points): 24 s on 16 vCPUs (AMD EPYC)."]}}